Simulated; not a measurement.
{"formula": "Ba2SrY2Cu2PtO10", "space_group": "C2/m", "property": "band gap and magnetic moments under pressure", "method": {"name": "r²SCAN, from cells of slightly less and more volume with the shape and atoms relaxed, at 0 K", "program": "dft", "known_error": "In our tests of r²SCAN on nine mostly stiff crystals without moments, the gap's dE/d ln V was on average 1.0 eV from the measured one and its dE/dP 7 meV per GPa, though a soft crystal's error per GPa can be many times that, and those tests say nothing of a magnet's slopes."}, "notes": ["The slopes leave out spin–orbit coupling, which can change them.", "The remaining notes are on the crystal's structure and ground state.", "r²SCAN can choose the wrong magnetic order, or give one to a crystal that really has none."], "caution": "Some of these results are doubtful; see the notes after them.", "values": {"gap_slope_with_pressure_meV_per_GPa": 2.5, "gap_slope_with_log_volume_eV": -0.28, "least_direct_gap_slope_with_log_volume_eV": 0.0, "log_moment_slope_with_log_volume": 0.05, "hydrostatic_bulk_modulus_GPa": 111}, "structure": {"cell": {"a": 12.426, "b": 5.737, "c": 7.34, "beta": 105.43}, "sites": [["Ba", "4i", 0.1502, 0, 0.5282], ["Sr", "2a", 0, 0, 0], ["Y", "4i", 0.3099, 0, 0.1253], ["Cu", "4i", 0.4148, 0, 0.8053], ["Pt", "2d", 0, 0.5, 0.5], ["O", "4i", 0.3332, 0, 0.4518], ["O", "8j", 0.0187, 0.2754, 0.7211], ["O", "8j", 0.1755, 0.2637, 0.1205]], "relaxed_in": "r²SCAN", "starting_structure": "a calculated one from the Materials Project"}, "ground_state": {"method": "r²SCAN", "program": "dft", "energy_above_hull_meV_per_atom": 0, "band_gap_eV": 1.5, "band_gap_with_spin_orbit_eV": 1.49, "magnetic_order": "antiferromagnetic"}, "notes_on_the_results": {"notes": ["With 2% less and more volume (steps of 0.02 in ln V), and the shape and atoms relaxed, in the same magnetic order, the pressure changes by +2.33 and −2.11 GPa, which is a bulk modulus of 111 GPa. Each 1% of volume changes a by 0.16%, b by 0.29% and c by 0.51%, and the angles too.", "The r²SCAN gap changes by +5 meV when squeezed and by −7 meV when stretched, so dE/d ln V is −0.28 eV and dE/dP is 2.5 meV per GPa.", "The least direct gap changes by −1 meV when squeezed and by −1 meV when stretched, so its dE/d ln V is 0.00 eV and its dE/dP is 0.0 meV per GPa. The two sides differ, so that slope is rough.", "The integral of the spin density's size, which is 0.13 μB per atom, changes by −0.10% when squeezed and by +0.11% when stretched, so d ln m/d ln V is 0.05.", "A slope of under 1 eV in the volume is within the method's error, so even its sign is unsure.", "The remaining notes are on the crystal's structure and ground state.", "Without a U, the gap in r²SCAN of a compound with moments on an open d shell can be several times too narrow."]}, "run_times": {"this_property": ["r²SCAN relaxation in a fixed cell, 7 runs (18 atoms, 180 k-points, spin-polarised): from 57 s (3 steps) to 77 s (5 steps) on 16 vCPUs (AMD EPYC), summing to 8.3 min.", "r²SCAN single point with band energies, 3 runs (18 atoms, 180 k-points, spin-polarised): from 43 s (bands at 49 k-points) to 45 s (bands at 52 k-points) on 16 vCPUs (AMD EPYC), summing to 2.2 min.", "Together these used 2.8 vCPU-hours."]}}